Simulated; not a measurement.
{"material": "monolayer SnS on Ag(100)", "family": "contacts to monolayer semiconductors", "design": {"channel": "SnS", "contact": "Ag", "face": "(100)"}, "system": "monolayer SnS on Ag(100)", "channel": "SnS", "contact": "Ag", "contact_structure": "fcc", "contact_face": "(100)", "method": "One unstrained sheet on a slab of the contact, relaxed in r²SCAN+rVV10 by our DFT code, with 0.1 eV of Gaussian smearing, from a structure that the learned potential PET-MAD had chosen and relaxed. The free sheet's HSE06 band edges, with spin–orbit shifts from r²SCAN in VASP, are placed by the electrostatic potential at the sheet's innermost atoms. The values are the cells' weighted mean.", "check_against_measurements": {"summary": "Against published spectra of 18 monolayers on clean conductors (such as those of Bruix et al.), hole barriers were 0.20 eV off (root mean square, and 0.64 at worst), and the change from one channel to another 0.13 eV off, while three monolayer transistors' electron barriers (Xing et al. and Liu et al.) were 0.16 to 0.63 eV under the calculated ones. The change from one contact to another is much less sure: in those spectra it was 0.23 eV off, no better than predicting no change (0.20), and in devices, mostly of thicker flakes that were calculated as one sheet, it was 0.34 eV off against 0.42, a gain that rests on one laboratory's series, with only 5 of 14 large calculated changes measured at half their size or more. One more measured contact gave no result, as its relaxation didn't settle. A later comparison, with one spectrum each of MoSSe, WSSe, PtTe₂, phosphorene, arsenene and PbI₂ (such as that of Sakano et al.), was worse: their hole barriers were 0.38 eV off (0.73 for phosphorene), and a change of channel 0.41 eV, against 0.73 for predicting none. Beyond those, only the dichalcogenides of Mo and W, PtSe₂, InSe and GaSe were compared. The other properties, the metallic compounds and most of the other contacts weren't.", "properties": {"electron barrier": {"bar": "missed, with an error of 0.23 eV in a change of contact in spectra, against 0.20 for predicting no change, though it met the bar in devices and, over all the spectra, for a change of channel", "least_change_taken_as_resolved": "0.45 eV"}, "hole barrier": {"bar": "missed, with an error of 0.23 eV in a change of contact in spectra, against 0.20 for predicting no change, though it met the bar in devices and, over all the spectra, for a change of channel", "least_change_taken_as_resolved": "0.45 eV"}}, "failed": {"a barrier's change between two contacts, against spectra": "an error in a change of 0.23 eV, against a bar of 0.40 and 0.20 for predicting no change, though it beat that against devices"}}, "limits": "This is an ideal, clean and static contact to an undoped sheet, unlike a metal that is evaporated straight onto one. The free sheet's edges are moved rigidly, which leaves out the contact's screening of the gap and the mixing of their states. Barriers read from transistors can be far lower. Only pure Fe, Co and Ni have spin, and no charge density wave is looked for, though a contact's free top layer can relax into one. The sheet can shift one thin slab's work function by up to about 0.3 eV.", "caution": "Some of these results are doubtful; see the notes after them.", "definitions": "The electron barrier is the sheet's conduction edge less the Fermi level, and the hole barrier the Fermi level less its valence edge. The spacing is between the two facing planes of atoms. The work of separation parts the two without letting either relax.", "free_sheet": {"structure": "puckered", "lattice_A": [3.959, 4.351], "ionisation_energy_eV": 5.134, "electron_affinity_eV": 2.996}, "values": {"electron_barrier_eV": 0.721, "hole_barrier_eV": 1.416, "work_function_of_slab_underside_eV": 4.254, "vacuum_level_change_on_adding_sheet_eV": -0.363, "rigid_work_of_separation_J_per_m2": 0.846, "spacing_between_outer_planes_A": 2.621}, "cells": [{"contact_thickness": "5 planes", "contact_strains": [0.0302, 0.0062], "area_A2": 103.35, "weight": 0.5, "values": {"electron_barrier_eV": 0.705, "hole_barrier_eV": 1.433, "work_function_of_slab_underside_eV": 4.244, "vacuum_level_change_on_adding_sheet_eV": -0.381, "rigid_work_of_separation_J_per_m2": 0.836, "spacing_between_outer_planes_A": 2.617}, "largest_force_eV_per_A": 0.03, "structure_from_learned_potential": {"cell_A": [[0.0, 8.701, 0.0], [-11.878, 0.0, 0.0], [0.0, 0.0, 27.692]], "symbols": ["Sn", "Sn", "S", "S", "Sn", "Sn", "S", "S", "Sn", "Sn", "S", "S", "Sn", "Sn", "S", "S", "Sn", "Sn", "S", "S", "Sn", "Sn", "S", "S", "Ag", "Ag", "Ag", "Ag", "Ag", "Ag", "Ag", "Ag", "Ag", "Ag", "Ag", "Ag", "Ag", "Ag", "Ag", "Ag", "Ag", "Ag", "Ag", "Ag", "Ag", "Ag", "Ag", "Ag", "Ag", "Ag", "Ag", "Ag", "Ag", "Ag", "Ag", "Ag", "Ag", "Ag", "Ag", "Ag", "Ag", "Ag", "Ag", "Ag", "Ag", "Ag", "Ag", "Ag", "Ag", "Ag", "Ag", "Ag", "Ag", "Ag", "Ag", "Ag", "Ag", "Ag", "Ag", "Ag", "Ag", "Ag", "Ag", "Ag"], "positions_A": [[-9.38, 0.112, 17.679], [-7.423, 2.413, 20.56], [-9.413, 0.664, 20.191], [-7.419, 2.801, 17.979], [-9.374, 4.562, 17.599], [-7.422, 6.682, 20.692], [-9.407, 4.975, 20.192], [-7.419, 7.107, 18.156], [-5.46, 0.114, 17.679], [-3.44, 2.417, 20.504], [-5.425, 0.663, 20.191], [-3.472, 2.825, 17.895], [-5.465, 4.565, 17.599], [-3.442, 6.7, 20.598], [-5.431, 4.976, 20.192], [-3.463, 7.109, 18.025], [-1.48, 0.125, 17.568], [0.472, 2.416, 20.503], [-1.481, 0.66, 20.106], [0.51, 2.821, 17.894], [-1.48, 4.569, 17.518], [0.478, 6.7, 20.598], [-1.48, 4.98, 20.141], [0.501, 7.109, 18.024], [-8.919, 5.8, 15.056], [-5.927, 5.799, 15.056], [-2.954, 5.816, 15.071], [-0.014, 5.815, 15.07], [-8.895, 2.899, 15.016], [-5.952, 2.898, 15.016], [-2.981, 2.9, 15.048], [0.012, 2.901, 15.048], [-8.91, 0.013, 14.984], [-5.936, 0.012, 14.984], [-2.963, 0.011, 15.013], [-0.006, 0.012, 15.012], [-10.393, 7.251, 13.038], [-7.424, 7.251, 13.038], [-4.454, 7.251, 13.038], [-1.485, 7.251, 13.038], [-10.393, 4.351, 13.038], [-7.424, 4.351, 13.038], [-4.454, 4.351, 13.038], [-1.485, 4.351, 13.038], [-10.393, 1.45, 13.038], [-7.424, 1.45, 13.038], [-4.454, 1.45, 13.038], [-1.485, 1.45, 13.038], [0.0, 0.0, 11.004], [-8.908, 0.0, 11.004], [-5.939, 0.0, 11.004], [-2.97, 0.0, 11.004], [0.0, 5.801, 11.004], [-8.908, 5.801, 11.004], [-5.939, 5.801, 11.004], [-2.97, 5.801, 11.004], [0.0, 2.9, 11.004], [-8.908, 2.9, 11.004], [-5.939, 2.9, 11.004], [-2.97, 2.9, 11.004], [-1.485, 1.45, 8.971], [-10.393, 1.45, 8.971], [-7.424, 1.45, 8.971], [-4.454, 1.45, 8.971], [-1.485, 7.251, 8.971], [-10.393, 7.251, 8.971], [-7.424, 7.251, 8.971], [-4.454, 7.251, 8.971], [-1.485, 4.351, 8.971], [-10.393, 4.351, 8.971], [-7.424, 4.351, 8.971], [-4.454, 4.351, 8.971], [-2.97, 2.9, 7.0], [0.0, 2.9, 7.0], [-8.908, 2.9, 7.0], [-5.939, 2.9, 7.0], [-2.97, 0.0, 7.0], [0.0, 0.0, 7.0], [-8.908, 0.0, 7.0], [-5.939, 0.0, 7.0], [-2.97, 5.801, 7.0], [0.0, 5.801, 7.0], [-8.908, 5.801, 7.0], [-5.939, 5.801, 7.0]]}, "structure_after_dft": {"cell_A": [[0.0, 8.701, 0.0], [-11.878, 0.0, 0.0], [0.0, 0.0, 27.692]], "symbols": ["Sn", "Sn", "S", "S", "Sn", "Sn", "S", "S", "Sn", "Sn", "S", "S", "Sn", "Sn", "S", "S", "Sn", "Sn", "S", "S", "Sn", "Sn", "S", "S", "Ag", "Ag", "Ag", "Ag", "Ag", "Ag", "Ag", "Ag", "Ag", "Ag", "Ag", "Ag", "Ag", "Ag", "Ag", "Ag", "Ag", "Ag", "Ag", "Ag", "Ag", "Ag", "Ag", "Ag", "Ag", "Ag", "Ag", "Ag", "Ag", "Ag", "Ag", "Ag", "Ag", "Ag", "Ag", "Ag", "Ag", "Ag", "Ag", "Ag", "Ag", "Ag", "Ag", "Ag", "Ag", "Ag", "Ag", "Ag", "Ag", "Ag", "Ag", "Ag", "Ag", "Ag", "Ag", "Ag", "Ag", "Ag", "Ag", "Ag"], "positions_A": [[-9.375, 0.164, 17.646], [-7.418, 2.403, 20.536], [-9.413, 0.667, 20.175], [-7.418, 2.803, 17.958], [-9.37, 4.59, 17.57], [-7.418, 6.678, 20.642], [-9.411, 4.973, 20.17], [-7.418, 7.122, 18.112], [-5.459, 0.163, 17.645], [-3.442, 2.427, 20.464], [-5.424, 0.667, 20.174], [-3.464, 2.83, 17.843], [-5.464, 4.589, 17.569], [-3.447, 6.714, 20.566], [-5.426, 4.973, 20.17], [-3.462, 7.127, 17.995], [-1.478, 0.167, 17.563], [0.482, 2.427, 20.465], [-1.48, 0.667, 20.12], [0.507, 2.829, 17.844], [-1.478, 4.621, 17.507], [0.488, 6.714, 20.568], [-1.479, 4.985, 20.141], [0.506, 7.127, 17.998], [-8.914, 5.798, 14.987], [-5.936, 5.798, 14.987], [-2.962, 5.812, 14.984], [-0.01, 5.812, 14.984], [-8.889, 2.895, 14.953], [-5.961, 2.895, 14.954], [-2.997, 2.891, 14.995], [0.027, 2.89, 14.996], [-8.913, -0.001, 14.929], [-5.936, -0.001, 14.929], [-2.958, -0.012, 14.948], [-0.01, -0.013, 14.947], [-10.393, 7.251, 13.008], [-7.424, 7.251, 13.008], [-4.454, 7.251, 13.008], [-1.485, 7.251, 13.008], [-10.393, 4.351, 13.008], [-7.424, 4.351, 13.008], [-4.454, 4.351, 13.008], [-1.485, 4.351, 13.008], [-10.393, 1.45, 13.008], [-7.424, 1.45, 13.008], [-4.454, 1.45, 13.008], [-1.485, 1.45, 13.008], [0.0, 0.0, 11.017], [-8.908, 0.0, 11.017], [-5.939, 0.0, 11.017], [-2.97, 0.0, 11.017], [0.0, 5.801, 11.017], [-8.908, 5.801, 11.017], [-5.939, 5.801, 11.017], [-2.97, 5.801, 11.017], [0.0, 2.9, 11.017], [-8.908, 2.9, 11.017], [-5.939, 2.9, 11.017], [-2.97, 2.9, 11.017], [-1.485, 1.45, 9.028], [-10.393, 1.45, 9.028], [-7.424, 1.45, 9.028], [-4.454, 1.45, 9.028], [-1.485, 7.251, 9.028], [-10.393, 7.251, 9.028], [-7.424, 7.251, 9.028], [-4.454, 7.251, 9.028], [-1.485, 4.351, 9.028], [-10.393, 4.351, 9.028], [-7.424, 4.351, 9.028], [-4.454, 4.351, 9.028], [-2.97, 2.9, 7.084], [0.0, 2.9, 7.084], [-8.908, 2.9, 7.084], [-5.939, 2.9, 7.084], [-2.97, 0.0, 7.084], [0.0, 0.0, 7.084], [-8.908, 0.0, 7.084], [-5.939, 0.0, 7.084], [-2.97, 5.801, 7.084], [0.0, 5.801, 7.084], [-8.908, 5.801, 7.084], [-5.939, 5.801, 7.084]]}}, {"contact_thickness": "6 planes", "contact_strains": [0.0302, 0.0062], "area_A2": 103.35, "weight": 0.5, "values": {"electron_barrier_eV": 0.738, "hole_barrier_eV": 1.4, "work_function_of_slab_underside_eV": 4.263, "vacuum_level_change_on_adding_sheet_eV": -0.345, "rigid_work_of_separation_J_per_m2": 0.857, "spacing_between_outer_planes_A": 2.625}, "largest_force_eV_per_A": 0.008, "structure_from_learned_potential": {"cell_A": [[0.0, 8.701, 0.0], [-11.878, 0.0, 0.0], [0.0, 0.0, 29.723]], "symbols": ["Sn", "Sn", "S", "S", "Sn", "Sn", "S", "S", "Sn", "Sn", "S", "S", "Sn", "Sn", "S", "S", "Sn", "Sn", "S", "S", "Sn", "Sn", "S", "S", "Ag", "Ag", "Ag", "Ag", "Ag", "Ag", "Ag", "Ag", "Ag", "Ag", "Ag", "Ag", "Ag", "Ag", "Ag", "Ag", "Ag", "Ag", "Ag", "Ag", "Ag", "Ag", "Ag", "Ag", "Ag", "Ag", "Ag", "Ag", "Ag", "Ag", "Ag", "Ag", "Ag", "Ag", "Ag", "Ag", "Ag", "Ag", "Ag", "Ag", "Ag", "Ag", "Ag", "Ag", "Ag", "Ag", "Ag", "Ag", "Ag", "Ag", "Ag", "Ag", "Ag", "Ag", "Ag", "Ag", "Ag", "Ag", "Ag", "Ag", "Ag", "Ag", "Ag", "Ag", "Ag", "Ag", "Ag", "Ag", "Ag", "Ag", "Ag", "Ag"], "positions_A": [[-14.379, 7.476, 19.623], [-12.355, 9.608, 22.624], [-14.344, 7.882, 22.219], [-12.377, 10.015, 20.051], [-14.375, 11.721, 19.706], [-12.353, 14.027, 22.524], [-14.338, 12.273, 22.216], [-12.387, 14.435, 19.915], [-10.393, 7.477, 19.539], [-8.436, 9.608, 22.622], [-10.393, 7.887, 22.163], [-8.411, 10.015, 20.049], [-10.394, 11.73, 19.589], [-8.441, 14.027, 22.523], [-10.394, 12.27, 22.126], [-8.402, 14.432, 19.913], [-6.408, 7.474, 19.622], [-4.457, 9.586, 22.723], [-6.443, 7.882, 22.219], [-4.454, 10.013, 20.187], [-6.413, 11.719, 19.705], [-4.458, 14.023, 22.583], [-6.449, 12.273, 22.216], [-4.454, 14.411, 20.002], [-8.896, 5.802, 17.07], [-5.925, 5.798, 17.037], [-2.983, 5.798, 17.037], [-0.012, 5.8, 17.07], [-8.913, 2.912, 17.032], [-5.94, 2.912, 17.007], [-2.967, 2.911, 17.008], [0.005, 2.911, 17.033], [-8.922, 0.015, 17.09], [-5.949, -0.002, 17.076], [-2.958, -0.002, 17.077], [0.015, 0.015, 17.091], [-10.393, 7.251, 15.059], [-7.424, 7.251, 15.059], [-4.454, 7.251, 15.059], [-1.485, 7.251, 15.059], [-10.393, 4.351, 15.059], [-7.424, 4.351, 15.059], [-4.454, 4.351, 15.059], [-1.485, 4.351, 15.059], [-10.393, 1.45, 15.059], [-7.424, 1.45, 15.059], [-4.454, 1.45, 15.059], [-1.485, 1.45, 15.059], [0.0, 0.0, 13.028], [-8.908, 0.0, 13.028], [-5.939, 0.0, 13.028], [-2.97, 0.0, 13.028], [0.0, 5.801, 13.028], [-8.908, 5.801, 13.028], [-5.939, 5.801, 13.028], [-2.97, 5.801, 13.028], [0.0, 2.9, 13.028], [-8.908, 2.9, 13.028], [-5.939, 2.9, 13.028], [-2.97, 2.9, 13.028], [-1.485, 1.45, 11.006], [-10.393, 1.45, 11.006], [-7.424, 1.45, 11.006], [-4.454, 1.45, 11.006], [-1.485, 7.251, 11.006], [-10.393, 7.251, 11.006], [-7.424, 7.251, 11.006], [-4.454, 7.251, 11.006], [-1.485, 4.351, 11.006], [-10.393, 4.351, 11.006], [-7.424, 4.351, 11.006], [-4.454, 4.351, 11.006], [-2.97, 2.9, 8.974], [0.0, 2.9, 8.974], [-8.908, 2.9, 8.974], [-5.939, 2.9, 8.974], [-2.97, 0.0, 8.974], [0.0, 0.0, 8.974], [-8.908, 0.0, 8.974], [-5.939, 0.0, 8.974], [-2.97, 5.801, 8.974], [0.0, 5.801, 8.974], [-8.908, 5.801, 8.974], [-5.939, 5.801, 8.974], [-4.454, 4.351, 7.0], [-1.485, 4.351, 7.0], [-10.393, 4.351, 7.0], [-7.424, 4.351, 7.0], [-4.454, 1.45, 7.0], [-1.485, 1.45, 7.0], [-10.393, 1.45, 7.0], [-7.424, 1.45, 7.0], [-4.454, 7.251, 7.0], [-1.485, 7.251, 7.0], [-10.393, 7.251, 7.0], [-7.424, 7.251, 7.0]]}, "structure_after_dft": {"cell_A": [[0.0, 8.701, 0.0], [-11.878, 0.0, 0.0], [0.0, 0.0, 29.723]], "symbols": ["Sn", "Sn", "S", "S", "Sn", "Sn", "S", "S", "Sn", "Sn", "S", "S", "Sn", "Sn", "S", "S", "Sn", "Sn", "S", "S", "Sn", "Sn", "S", "S", "Ag", "Ag", "Ag", "Ag", "Ag", "Ag", "Ag", "Ag", "Ag", "Ag", "Ag", "Ag", "Ag", "Ag", "Ag", "Ag", "Ag", "Ag", "Ag", "Ag", "Ag", "Ag", "Ag", "Ag", "Ag", "Ag", "Ag", "Ag", "Ag", "Ag", "Ag", "Ag", "Ag", "Ag", "Ag", "Ag", "Ag", "Ag", "Ag", "Ag", "Ag", "Ag", "Ag", "Ag", "Ag", "Ag", "Ag", "Ag", "Ag", "Ag", "Ag", "Ag", "Ag", "Ag", "Ag", "Ag", "Ag", "Ag", "Ag", "Ag", "Ag", "Ag", "Ag", "Ag", "Ag", "Ag", "Ag", "Ag", "Ag", "Ag", "Ag", "Ag"], "positions_A": [[-14.375, 7.511, 19.588], [-12.358, 9.632, 22.57], [-14.339, 7.887, 22.191], [-12.374, 10.041, 19.992], [-14.372, 11.789, 19.658], [-12.354, 14.044, 22.474], [-14.335, 12.282, 22.194], [-12.377, 14.438, 19.841], [-10.392, 7.539, 19.53], [-8.425, 9.632, 22.57], [-10.392, 7.896, 22.162], [-8.409, 10.041, 19.993], [-10.391, 11.796, 19.581], [-8.43, 14.043, 22.474], [-10.392, 12.282, 22.146], [-8.407, 14.438, 19.842], [-6.409, 7.511, 19.588], [-4.453, 9.604, 22.641], [-6.444, 7.887, 22.191], [-4.453, 10.038, 20.102], [-6.412, 11.79, 19.658], [-4.453, 14.025, 22.538], [-6.448, 12.283, 22.195], [-4.453, 14.414, 19.948], [-8.881, 5.794, 17.006], [-5.917, 5.796, 16.966], [-2.991, 5.796, 16.966], [-0.026, 5.794, 17.006], [-8.918, 2.893, 16.958], [-5.942, 2.901, 16.933], [-2.967, 2.901, 16.933], [0.009, 2.893, 16.958], [-8.918, 0.01, 17.0], [-5.944, -0.006, 16.992], [-2.963, -0.005, 16.993], [0.011, 0.01, 17.0], [-10.393, 7.251, 15.012], [-7.424, 7.251, 15.012], [-4.454, 7.251, 15.012], [-1.485, 7.251, 15.012], [-10.393, 4.351, 15.012], [-7.424, 4.351, 15.012], [-4.454, 4.351, 15.012], [-1.485, 4.351, 15.012], [-10.393, 1.45, 15.012], [-7.424, 1.45, 15.012], [-4.454, 1.45, 15.012], [-1.485, 1.45, 15.012], [0.0, 0.0, 13.026], [-8.908, 0.0, 13.026], [-5.939, 0.0, 13.026], [-2.97, 0.0, 13.026], [0.0, 5.801, 13.026], [-8.908, 5.801, 13.026], [-5.939, 5.801, 13.026], [-2.97, 5.801, 13.026], [0.0, 2.9, 13.026], [-8.908, 2.9, 13.026], [-5.939, 2.9, 13.026], [-2.97, 2.9, 13.026], [-1.485, 1.45, 11.04], [-10.393, 1.45, 11.04], [-7.424, 1.45, 11.04], [-4.454, 1.45, 11.04], [-1.485, 7.251, 11.04], [-10.393, 7.251, 11.04], [-7.424, 7.251, 11.04], [-4.454, 7.251, 11.04], [-1.485, 4.351, 11.04], [-10.393, 4.351, 11.04], [-7.424, 4.351, 11.04], [-4.454, 4.351, 11.04], [-2.97, 2.9, 9.053], [0.0, 2.9, 9.053], [-8.908, 2.9, 9.053], [-5.939, 2.9, 9.053], [-2.97, 0.0, 9.053], [0.0, 0.0, 9.053], [-8.908, 0.0, 9.053], [-5.939, 0.0, 9.053], [-2.97, 5.801, 9.053], [0.0, 5.801, 9.053], [-8.908, 5.801, 9.053], [-5.939, 5.801, 9.053], [-4.454, 4.351, 7.102], [-1.485, 4.351, 7.102], [-10.393, 4.351, 7.102], [-7.424, 4.351, 7.102], [-4.454, 1.45, 7.102], [-1.485, 1.45, 7.102], [-10.393, 1.45, 7.102], [-7.424, 1.45, 7.102], [-4.454, 7.251, 7.102], [-1.485, 7.251, 7.102], [-10.393, 7.251, 7.102], [-7.424, 7.251, 7.102]]}}], "notes_on_the_results": {"notes": ["some of the sheet's atoms lie about a bond's length from the contact's, so mixed states may lie in its gap"]}, "run_times": ["starting structure from the learned potential PET-MAD, 2 runs (84 to 96 atoms): 56 to 59 s each on 16 vCPUs (AMD EPYC).", "r²SCAN+rVV10 relaxation in our DFT code (84 atoms): 310 s on 16 vCPUs (AMD EPYC).", "r²SCAN+rVV10 single point in our DFT code, 2 runs (84 to 96 atoms): 134 to 170 s each on 60 vCPUs (AMD EPYC).", "r²SCAN+rVV10 single points on the whole and its two parts in our DFT code (84 atoms): 178 s on 16 vCPUs (AMD EPYC).", "r²SCAN+rVV10 relaxation in our DFT code (96 atoms): 496 s on 60 vCPUs (AMD EPYC).", "r²SCAN+rVV10 single points on the whole and its two parts in our DFT code (96 atoms): 193 s on 60 vCPUs (AMD EPYC)."]}